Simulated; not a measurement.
{"formula": "Ru5Rh", "space_group": "Amm2", "property": "electric field gradients and quadrupole couplings", "method": {"name": "r²SCAN", "program": "dft", "known_error": "In our tests on 74 crystals, 83 quadrupole couplings of various elements lay typically 10% from the measured ones, and within 25% four times in five, though small ones can be far off."}, "notes": ["The gradients are for atoms at rest. Vzz is the tensor's principal value of largest size. A coupling is the size of eQVzz/h, for the isotope's tabulated quadrupole moment Q (Stone, IAEA, INDC(NDS)-0833, 2021). A site's number counts its element's sites in the structure's order."], "caution": "Some of these results are doubtful; see the notes after them.", "values": {"sites": {"Ru1": {"Vzz_1e21_V_per_m2": -1.09, "asymmetry": 0.06, "Vzz_axis": "along c", "isotope": "101Ru", "quadrupole_coupling_size_MHz": 12.2, "highest_NQR_line_MHz": 3.65}, "Ru2": {"Vzz_1e21_V_per_m2": 0.68, "asymmetry": 0.54, "Vzz_axis": "along c", "isotope": "101Ru", "quadrupole_coupling_size_MHz": 7.59, "highest_NQR_line_MHz": 2.16}, "Ru3": {"Vzz_1e21_V_per_m2": -0.63, "asymmetry": 0.4, "Vzz_axis": "along a", "isotope": "101Ru", "quadrupole_coupling_size_MHz": 6.97, "highest_NQR_line_MHz": 2.03}, "Ru4": {"Vzz_1e21_V_per_m2": -1.19, "asymmetry": 0.15, "Vzz_axis": "along a", "isotope": "101Ru", "quadrupole_coupling_size_MHz": 13.2, "highest_NQR_line_MHz": 3.95}, "Ru5": {"Vzz_1e21_V_per_m2": -1.31, "asymmetry": 0.71, "Vzz_axis": "along a", "isotope": "101Ru", "quadrupole_coupling_size_MHz": 14.6, "highest_NQR_line_MHz": 4.04}, "Rh": {"Vzz_1e21_V_per_m2": -0.58, "asymmetry": 0.82}}}, "structure": {"cell": {"a": 4.272, "b": 2.702, "c": 14.051}, "sites": [["Ru", "2a", 0, 0, 0], ["Ru", "2a", 0, 0, 0.3321], ["Ru", "2a", 0, 0, 0.6664], ["Ru", "2b", 0.5, 0, 0.112], ["Ru", "2b", 0.5, 0, 0.775], ["Rh", "2b", 0.5, 0, 0.4442]], "relaxed_in": "r²SCAN", "starting_structure": "a calculated one from the Alexandria database"}, "ground_state": {"method": "r²SCAN", "program": "dft", "energy_above_hull_meV_per_atom": 0, "magnetic_order": "none"}, "notes_on_the_results": {"notes": ["At Ru1, a coarser mesh of k-points changes the gradient by 16%.", "At Ru2, a coarser mesh of k-points changes the gradient by 20%.", "At Ru3, a coarser mesh of k-points changes the gradient by 10%.", "At Ru4, a coarser mesh of k-points changes the gradient by 5%.", "By Löwdin's projections, Ru1's d orbitals hold 7.19 electrons, and dxy + dx²−y² − (dxz + dyz)/2 − dz² is −0.04, with z along the axis of Vzz; Ru4's d orbitals hold 7.17 electrons, and dxy + dx²−y² − (dxz + dyz)/2 − dz² is +0.02, with z along the axis of Vzz; Ru5's d orbitals hold 7.17 electrons, and dxy + dx²−y² − (dxz + dyz)/2 − dz² is +0.02, with z along the axis of Vzz. These counts move charge from anions to cations, so they compare only between sites with like neighbours, and to about 0.03 electron. A positive imbalance makes Vzz more positive, but uneven p orbitals, which aren't counted, often outweigh it.", "At Rh, a coarser mesh of k-points may change the gradient by up to a quarter, or by 0.04 × 10²¹ V/m² where it is small.", "Where the asymmetry is near 1, Vzz's sign and axis say little."]}, "run_times": {"this_property": ["r²SCAN single point with electric field gradients (6 atoms, 4,680 k-points): 56 s on 16 vCPUs (Intel Xeon).", "r²SCAN single point with electric field gradients (6 atoms, 2,250 k-points): 87 s on 4 vCPUs (Intel Xeon).", "r²SCAN single point (6 atoms, 1,080 k-points): 80 s on 4 vCPUs (Intel Xeon).", "Together these used 26 vCPU-minutes."]}}